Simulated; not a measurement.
{"formula": "AgSn2BrCl4", "space_group": "C2/m", "property": "effective masses", "method": {"name": "r²SCAN+rVV10 without spin–orbit coupling or phonons, as the bare bands' conductivity masses, averaged over each edge's carriers at 300 K", "program": "The DFT code and BoltzTraP2 26.3.1", "known_error": "In our tests against HSE06 with spin–orbit coupling, r²SCAN's mean masses were 8% off for the electrons of 12 semiconductors and 13% off for the holes of nine, which were mostly too light."}, "notes": ["A carrier's mass is the harmonic mean over directions.", "The distance to the next band is the least at one k-point, among the states within 0.1 eV of the edge.", "Spin–orbit coupling on its heavy atoms can change the masses markedly.", "Coordinates of k are in the reciprocal axes of the conventional cell.", "The remaining notes are on the crystal's structure and ground state.", "r²SCAN+rVV10 puts Cu's and Ag's filled d levels too high, so such a compound's gap is typically 1 to 2 eV too narrow, and can close."], "caution": "Some of these results are doubtful; see the notes after them.", "structure": {"cell": {"a": 12.576, "b": 4.086, "c": 8.282, "beta": 111.29}, "sites": [["Ag", "2a", 0, 0, 0], ["Sn", "4i", 0.1849, 0, 0.7124], ["Br", "2d", 0, 0.5, 0.5], ["Cl", "4i", 0.1728, 0, 0.3221], ["Cl", "4i", 0.3687, 0, 0.0465]], "relaxed_in": "r²SCAN+rVV10", "starting_structure": "a calculated one from the Alexandria database"}, "values": {"electron_mass_mₑ": 0.59, "electron_masses_by_direction_mₑ": {"along b": 0.43, "at 6° from c": 0.51, "at 6° from the normal to the bc plane": 1.3}, "electron_density_of_states_mass_mₑ": 1.2, "effective_density_of_conduction_states_at_300_K_per_cm3": 3.3e+19, "conduction_bottom_at": "near k = (0.4, 0, −0.4)", "distance_to_the_next_conduction_band_eV": 0.1, "hole_mass_mₑ": 0.92, "hole_masses_by_direction_mₑ": {"at 22° from [101]": 0.73, "along b": 0.84, "at 3° from [10−1]": 1.4}, "hole_density_of_states_mass_mₑ": 1.1, "effective_density_of_valence_states_at_300_K_per_cm3": 3e+19, "valence_top_at": "zone-boundary point k = (0, 0, 0.5)", "distance_to_the_next_valence_band_eV": 0.3}, "ground_state": {"method": "r²SCAN+rVV10", "program": "dft", "energy_above_hull_meV_per_atom": 32, "magnetic_order": "none"}, "notes_on_the_results": {"notes": ["HSE06 puts the conduction bottom at zone-boundary point k = (1, 0, 0), so the electrons' masses may differ from these.", "The remaining notes are on the crystal's structure and ground state.", "The crystal's relaxation moved far from the starting structure."]}, "run_times": {"this_property": ["r²SCAN+rVV10 single point with band energies, 5 runs (8 atoms, 60 k-points): from 8 s to 13 s (both of those: bands at 320 k-points) on 16 vCPUs (Intel Xeon), summing to 54 s.", "r²SCAN+rVV10 single point with band energies (8 atoms, 60 k-points, bands at 1 k-point): 12 s on 4 vCPUs (Intel Xeon).", "BoltzTraP2, band interpolation and Boltzmann transport (8 atoms, 5 bands, 594 irreducible k-points): 6 s on 4 vCPUs (AMD EPYC).", "Together these used 16 vCPU-minutes."]}}